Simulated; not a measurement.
{"formula": "HfTiO4", "space_group": "I4_1md", "property": "phonon spectrum", "method": {"name": "harmonic phonons by finite displacements in r²SCAN", "program": "Our DFT code for the forces and phonopy 4.13 for the dynamical matrices, with our own scripts for the force constants, their interpolation and the sums", "known_error": "In our tests of r²SCAN, 11 of 136 crystals with a measured structure had an imaginary mode, and in 7 crystals whose lowest mode was at 20i to 73i cm⁻¹, VASP's lay within 9 cm⁻¹ of it. Those tests had phonopy's usual interpolation, and not this one, which hasn't been tested against measurement. It's least sure for the softest sound waves, which it can make too stiff or too soft, above all in layers, chains or molecules."}, "notes": ["The force constants are from frozen waves at 4 distinct wavevectors, on a superlattice that is at least 11 Å across.", "The LO–TO splitting is from Born charges and ε∞ found by perturbation theory in our DFT code with r²SCAN.", "The zone's boundary is listed only where a wave doubles the cell.", "A negative frequency is an imaginary one.", "Wavevectors q are in the reciprocal axes of the conventional cell.", "The values leave out spin–orbit coupling.", "The remaining notes are on the crystal's structure and ground state.", "The gap in r²SCAN is typically 20 to 30% too narrow, by our tests."], "caution": "Some of these results are doubtful; see the notes after them.", "values": {"has_imaginary_modes": true, "most_imaginary_frequency_cm-1": -54, "most_imaginary_at": "q = (1/2, 0, 1/2)", "highest_frequency_cm-1": 813, "optical_frequencies_at_gamma_cm-1": [55, 55, 94, 94, 97, 135, 190, 190, 209, 229, 229, 259, 264, 325, 325, 390, 396, 400, 416, 431, 431, 463, 463, 471, 483, 483, 499, 521, 521, 619, 687, 729, 813], "frequencies_at_zone_boundary_cm-1": {"q = (1/2, 0, 1/2)": [-54, 60, 82, 113, 118, 171, 177, 193, 210, 213, 235, 242, 273, 283, 296, 306, 322, 336, 359, 364, 382, 411, 413, 433, 452, 474, 481, 493, 514, 534, 566, 588, 700, 733, 740, 780], "q = (0, 0, 1)": [38, 38, 68, 68, 85, 85, 149, 149, 234, 234, 274, 274, 284, 284, 307, 307, 310, 310, 321, 321, 378, 378, 415, 415, 454, 454, 499, 499, 526, 526, 564, 564, 686, 686, 789, 789], "q = (1/2, 1/2, 0)": [77, 77, 83, 83, 101, 101, 166, 166, 213, 213, 242, 242, 274, 274, 304, 304, 324, 324, 364, 364, 378, 378, 454, 454, 459, 459, 493, 493, 552, 552, 587, 587, 680, 680, 785, 785]}, "dispersion_cm-1": {"(ζ, 0, 0)": {"ζ = 0": [0, 0, 0, 55, 83, 94, 97, 135, 189, 190, 209, 219, 229, 259, 264, 325, 325, 381, 390, 396, 400, 416, 431, 441, 463, 470, 471, 483, 499, 505, 521, 619, 687, 729, 759, 813], "ζ = 1/2*": [49, 67, 77, 85, 89, 112, 143, 177, 179, 214, 244, 247, 275, 276, 280, 296, 323, 347, 357, 364, 376, 408, 422, 439, 452, 464, 490, 496, 525, 534, 561, 594, 676, 700, 784, 801], "ζ = 1": [38, 38, 68, 68, 85, 85, 149, 149, 234, 234, 274, 274, 284, 284, 307, 307, 310, 310, 321, 321, 378, 378, 415, 415, 454, 454, 499, 499, 526, 526, 564, 564, 686, 686, 789, 789]}, "(ζ, ζ, 0)": {"ζ = 0": [0, 0, 0, 55, 83, 94, 97, 135, 189, 190, 209, 219, 229, 259, 264, 325, 325, 381, 390, 396, 400, 416, 431, 441, 463, 470, 471, 483, 499, 505, 521, 619, 687, 729, 759, 813], "ζ = 1/4*": [60, 73, 79, 91, 106, 116, 128, 150, 172, 182, 229, 235, 248, 282, 284, 307, 310, 363, 370, 385, 399, 403, 437, 449, 456, 457, 487, 490, 525, 527, 546, 610, 680, 713, 764, 806], "ζ = 1/2": [77, 77, 83, 83, 101, 101, 166, 166, 213, 213, 242, 242, 274, 274, 304, 304, 324, 324, 364, 364, 378, 378, 454, 454, 459, 459, 493, 493, 552, 552, 587, 587, 680, 680, 785, 785]}, "(0, 0, ζ)": {"ζ = 0": [0, 0, 0, 55, 55, 94, 94, 97, 135, 190, 190, 229, 229, 259, 264, 325, 325, 364, 396, 400, 416, 431, 431, 463, 463, 465, 483, 483, 499, 521, 521, 619, 687, 711, 758, 813], "ζ = 1/2*": [-34, -34, 64, 64, 177, 179, 179, 180, 180, 217, 217, 264, 264, 276, 283, 309, 330, 330, 346, 383, 408, 408, 430, 437, 437, 441, 482, 482, 488, 536, 536, 599, 702, 713, 765, 791], "ζ = 7/12*": [-34, -34, 64, 64, 172, 174, 186, 186, 194, 228, 228, 264, 264, 280, 288, 313, 326, 326, 348, 372, 413, 413, 414, 425, 431, 431, 485, 485, 500, 536, 536, 596, 694, 716, 770, 786], "ζ = 1": [38, 38, 68, 68, 85, 85, 149, 149, 234, 234, 274, 274, 284, 284, 307, 307, 310, 310, 321, 321, 378, 378, 415, 415, 454, 454, 499, 499, 526, 526, 564, 564, 686, 686, 789, 789]}}, "density_of_states": {"bin_width_cm-1": 50, "percent_of_modes": [1, 9, 6, 7, 9, 9, 9, 9, 8, 10, 6, 4, 1, 3, 3, 5, 0], "percent_imaginary": 0.5}, "mean_frequency_cm-1": null, "zero_point_energy_meV_per_atom": null, "vibrational_entropy_J_per_K_mol_atoms": null, "isochoric_heat_capacity_J_per_K_mol_atoms": null}, "structure": {"cell": {"a": 6.678, "c": 6.177}, "sites": [["Hf", "4a", 0, 0, 0], ["Ti", "4a", 0, 0, 0.4995], ["O", "8b", 0, 0.1923, 0.2641], ["O", "8b", 0, 0.1966, 0.7374]], "relaxed_in": "r²SCAN", "starting_structure": "a calculated one from the Alexandria database"}, "ground_state": {"method": "r²SCAN", "program": "our DFT code", "energy_above_hull_meV_per_atom": 50, "magnetic_order": "none"}, "notes_on_the_results": {"notes": ["For the interpolation, each force constant, apart from the dipoles' part, which is summed by Ewald's method, is shared among its pair's periodic images, with weights that fall as the seventh power of their distance, and the shares are then adjusted to meet Born and Huang's conditions of rotational invariance and zero stress. That leaves the modes at the superlattice's own wavevectors as they were calculated.", "There are imaginary modes at 1 of the 4 wavevectors that were calculated. The lowest calculated mode is 54i cm⁻¹ at q = (1/2, 0, 1/2). It has 73% of its kinetic energy on Ti and 25% on Hf, and moves the atoms mostly perpendicular to c. Ti moves furthest. So the crystal would distort at 0 K, unless zero-point motion prevents it. Heat can make such a structure stable, which harmonic phonons can't show.", "The optical frequencies at Γ are without the shift of the longitudinal modes, which takes none above the highest.", "The sums over the modes don't count as values, since they need every mode to be real. With every imaginary mode, which is 0.5% of all, taken as a real one of the same size, the sums over the zone give a mean frequency of 361 cm⁻¹, a zero-point energy of 67.2 meV per atom, and at 298 K an entropy of 19.6 and a heat capacity of 19.0 J/(K·mol of atoms). The lowest gap in the spectrum runs from 619 to 675 cm⁻¹.", "The dispersion's lines are in the reciprocal axes of the conventional cell, and run from Γ up to the wave that doubles the primitive cell. A point with * is interpolated, which is least sure for the lowest branches, and can make a real mode imaginary, or an imaginary one real. At ζ = 0 the longitudinal modes have their shift for that direction.", "The remaining notes are on the crystal's structure and ground state.", "Another structure of this formula, one from the Materials Project in space group P1, lies 21 meV per atom below the crystal."]}, "run_times": {"this_property": ["Our DFT code, r²SCAN single point, 13 runs (12 atoms, 128 k-points): 24 to 51 s each on 4 vCPUs (AMD EPYC), summing to 7.9 min.", "Our DFT code, r²SCAN single point, 37 runs (24 atoms, 64 k-points): 17 to 55 s each on 16 vCPUs (AMD EPYC), summing to 14 min.", "Our DFT code, r²SCAN DFPT permittivity and Born charges with their ground state (12 atoms, 5×5×5 k-mesh, further k-points of its own for the field's response): 12 s on 16 vCPUs (AMD EPYC).", "phonopy, phonon spectrum and thermal properties from given force constants (12 atoms): 3 s on 4 vCPUs (AMD EPYC).", "phonopy, phonon spectrum and thermal properties from given force constants (12 atoms): 9 s on 1 vCPU (Intel Xeon).", "phonopy, phonon density of states from given force constants (12 atoms): 3 s on 1 vCPU (Intel Xeon).", "phonopy, phonon dispersion from given force constants (12 atoms): 1 s on 1 vCPU (Intel Xeon).", "Together these used 4.4 vCPU-hours."]}}